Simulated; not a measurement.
{"formula": "Y8Si3AsTe4", "space_group": "R-3m", "property": "electric field gradients and quadrupole couplings", "method": {"name": "r²SCAN+rVV10", "program": "dft", "known_error": "In our tests on 74 crystals, 83 quadrupole couplings of various elements lay typically 10% from the measured ones, and within 25% four times in five, though small ones can be far off."}, "notes": ["The gradients are for atoms at rest. Vzz is the tensor's principal value of largest size. A coupling is the size of eQVzz/h, for the isotope's tabulated quadrupole moment Q (Stone, IAEA, INDC(NDS)-0833, 2021). A site's number counts its element's sites in the structure's order.", "Spin–orbit coupling is left out, which can move the gradients at and beside Te. In our tests it moved some heavy elements' by next to nothing, and Bi's in Bi₂Se₃ by over half."], "caution": "Some of these results are doubtful; see the notes after them.", "structure": {"cell": {"a": 8.427, "c": 21.16}, "sites": [["Y", "6c", 0, 0, 0.2399], ["Y", "18h", 0.1648, 0.8352, 0.0939], ["Si", "9d", 0.5, 0, 0.5], ["As", "3b", 0, 0, 0.5], ["Te", "3a", 0, 0, 0], ["Te", "9e", 0.5, 0, 0]], "relaxed_in": "r²SCAN+rVV10", "starting_structure": "a calculated one from the Alexandria database"}, "values": {"sites": {"Y1": {"Vzz_1e21_V_per_m2": 0.5, "asymmetry": 0.0}, "Y2": {"Vzz_1e21_V_per_m2": 1.82, "asymmetry": 0.49}, "Si": {"Vzz_1e21_V_per_m2": 0.31, "asymmetry": 0.18}, "As": {"Vzz_1e21_V_per_m2": 0.99, "asymmetry": 0.0, "Vzz_axis": "along c", "isotope": "75As", "quadrupole_coupling_size_MHz": 7.41, "highest_NQR_line_MHz": 3.71}, "Te1": {"Vzz_1e21_V_per_m2": 1.13, "asymmetry": 0.0}, "Te2": {"Vzz_1e21_V_per_m2": 2.13, "asymmetry": 0.91}}}, "ground_state": {"method": "r²SCAN+rVV10", "program": "dft", "energy_above_hull_meV_per_atom": 0, "magnetic_order": "none"}, "notes_on_the_results": {"notes": ["By Löwdin's projections, As's p orbital along the axis of Vzz holds 1.38 electrons, and the two across it 1.36 each on average. These counts move charge from anions to cations, so they compare only between sites with like neighbours, and to about 0.03 electron. In our tests an imbalance of under 0.2 electron followed the gradient poorly.", "At Y1, Y2, Si, Te1 and Te2, a coarser mesh of k-points may change the gradient by up to a quarter, or by 0.04 × 10²¹ V/m² where it is small.", "Where the asymmetry is near 1, Vzz's sign and axis say little."]}, "run_times": {"this_property": ["r²SCAN+rVV10 single point with electric field gradients, 2 runs (16 atoms): 13 s (6×6×6 k-mesh) and 17 s (432 k-points) on 16 vCPUs (AMD EPYC).", "r²SCAN+rVV10 single point (16 atoms, 8×8×8 k-mesh): 27 s on 16 vCPUs (AMD EPYC).", "Together these used 15 vCPU-minutes."]}}